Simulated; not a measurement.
{"material": "ZrO2 with V on 12.5% of the cation sites and compensating vacancies on 3.12% of the cation sites, stress-free", "series": ["Fluorite oxides with 4 V on cation sites and 1 cation vacancy, in a cell of 32 formula units, stress-free: the host changes", "ZrO2 with 4 X on cation sites and 1 cation vacancy, in a cell of 32 formula units, stress-free: the element X changes"], "method": "Plane-wave PAW DFT in our DFT code, with static nuclei, in a neutral periodic cell of 32 formula units, Zr27V4O64. Structures were searched with the learned potential PET-MAD, which also proposed the steps, and relaxed on r²SCAN+rVV10's forces at the k-point (¼, ¼, ¼). Values in r²SCAN, PBEsol and LDA are each relaxed again in that functional, on its own lattice, and HSE06's are single points on the r²SCAN+rVV10 structures. Energies, gaps and charges are taken on four k-points that include Γ, after a search for lower electronic states, which also tries spin in the main method, and in the others if the gap is narrow. A gap is between the last filled and the first empty level there, a defect's included. The smooth cutoff is centred at 570 eV, or 510 eV in HSE06. The cell's edges are free and its angles held. The polar phase's long axis is a, its polar and spacer layers alternate along b, and its polar axis is c. Space groups are those of the pure oxides. The starting state was tested for a plateau by relaxing its atoms further, towards 0.001 eV/Å, and then its cell if they moved, and any fall of over 0.5 meV per formula unit was kept. The reversed states and any minimum on a route weren't tested so. The cations are in one fixed quasi-random arrangement. Coordinations are Hoppe's effective ones, with their weighted bond lengths. The dopants' and vacancies' sites aren't searched again in the reversed state, so it can differ in energy. Uniform reversal is a climbing elastic band on which the rows of anions along c are held in step, as is the ions' net shift along a and b. The atoms are otherwise free. A barrier is its top over the starting state. That top wasn't tested for a second unstable direction, so a lower way may lie beside it. The polarisation is half the charge that a reversal moves along c, by Berry phases. Those phases, and the images' and the reversed state's energies, are at (¼, ¼, ¼). The steepest slope is the field along c at which the band's own path would run downhill throughout. Nothing is relaxed in a field, so it only estimates the intrinsic coercive field. Real films switch by nuclei and moving walls, at lower fields. The free path holds no atoms, and its barrier depends on the cell's size. It was searched with PET-MAD, on which its way between the saddles rests. The other methods have only the saddle that is highest in the main one.", "known_errors": ["The checks against measurements give mean differences, for r²SCAN+rVV10 unless another method is named. Our marks were set beforehand. A value's is in brackets, and changes between compositions or stresses have to be within 50% of their size, with 80% going the right way.", "The polarisation by the tetragonal route, against spontaneous ones inferred from Y-doped HfO2 films: 12% off on 3 values (mark 20%). This met our marks.", "That polarisation, against √3 times the remanent one of (111) HfO2 films with Ce, Y or Zr: 2.1 times as large on 5 values (mark 20%); the changes are 46% off; 2 of 2 go the right way. This missed our marks. A remanent value counts only the part of a film that is polar and switches.", "The steepest slope of a uniform reversal's energy against its polarisation, on the route where it's least, against the coercive fields along c of (111) HfO2 films with Ce, Y or Zr: 7.7 times as large on 5 values (mark 50%). This missed our marks. Films switch by nuclei and moving walls.", "Barriers have no measured values. Other dopants weren't checked, nor the effects of vacancies or strain.", "VASP's r²SCAN+rVV10 differs by 4% on 22 barriers (of 74 meV per formula unit on average).", "In undoped crystals, on 24 barriers (of 106 meV per formula unit on average), the differences from the RPA are 5% for r²SCAN+rVV10, 7% for r²SCAN, 5% for PBEsol, 9% for LDA and 12% for HSE06.", "The free path is searched twice, the second time harder, and the lower sound one is kept. ", "Our DFT code warns that the Berry phases' mesh is coarse, but 2×2×4 k-points changed 15 polarisations by 0.3% at most.", "Another quasi-random arrangement of the dopants changed 48 uniform barriers by 11% on average, and 37 meV per formula unit at most."], "starting_state": {"r²SCAN+rVV10": {"a_b_c_A": [5.313, 5.017, 5.08], "volume_per_cation_site_A3": 33.85, "by_element": {"V": {"coordination": 4.1, "bond_A": 1.785, "bader_charge_e": 2.34}, "Zr": {"coordination": 6.3, "bond_A": 2.127, "bader_charge_e": 2.69}, "O": {"coordination": 2.9, "bond_A": 2.056, "bader_charge_e": -1.28}}, "mean_anion_shifts_from_fluorite_A": {"tetragonal_along_a": 0.396, "polar_along_c": 0.202, "antipolar_along_c": 0.276}}, "gap_eV": {"r²SCAN+rVV10": 2.41, "HSE06": 3.57}}, "uniform_reversal": {"by the tetragonal structure": {"motion": "The threefold oxygens go back through their fluorite sites, and the same layers end polar.", "barrier_meV_per_formula_unit": {"r²SCAN+rVV10": 70.3, "r²SCAN": 71.3, "PBEsol": 73.0, "LDA": 76.5, "HSE06": 78.2}, "polarisation_uC_per_cm2": {"r²SCAN+rVV10": 38.3, "r²SCAN": 34.7, "PBEsol": 40.0, "LDA": 44.4}, "reversed_state's_energy_meV_per_formula_unit": {"r²SCAN+rVV10": 46.5, "r²SCAN": 45.6, "PBEsol": 44.7, "LDA": 45.3}, "no_field": "In r²SCAN+rVV10, r²SCAN, PBEsol and LDA the band takes another way, or is too irregular for one.", "r²SCAN+rVV10": {"tetragonal_minimum": "a distorted one, in which only 52% of the Hf and Zr that could have eight bonds keep them", "anions'_mean_travel_against_the_cations_A": 0.427, "effective_charge_of_an_anion_over_that_travel_e": -1.9, "images": {"charge_switched_uC_per_cm2": [0.0, 4.6, 9.7, 14.9, 19.2, 27.3, 35.9, 39.0, 43.3, 43.8, 44.1, 42.8, 41.2, 41.0, 44.2, 46.6, 47.4, 53.5, 60.1, 66.2, 71.8, 76.6], "energy_meV_per_formula_unit": [0.0, 3.1, 9.4, 14.6, 16.1, 11.5, 2.8, 13.6, 4.9, 2.2, 7.5, 19.1, 32.5, 46.9, 63.0, 69.7, 70.6, 68.1, 63.9, 57.9, 50.6, 46.5], "largest_force_left_eV_per_A": 0.07}}, "top": {"r²SCAN+rVV10": {"a_b_c_A": [5.272, 5.064, 5.047], "volume_per_cation_site_A3": 33.69, "by_element": {"V": {"coordination": 4.0, "bond_A": 1.769, "bader_charge_e": 2.33}, "Zr": {"coordination": 6.1, "bond_A": 2.123, "bader_charge_e": 2.69}, "O": {"coordination": 2.7, "bond_A": 2.039, "bader_charge_e": -1.28}}, "mean_anion_shifts_from_fluorite_A": {"tetragonal_along_a": 0.357, "polar_along_c": -0.055, "antipolar_along_c": -0.068}}, "gap_eV": {"r²SCAN+rVV10": 1.99, "HSE06": 3.09}}}, "with the layers changing roles": {"motion": "The spacer layers turn polar as the polar ones turn into spacers. Halfway is the Pbcn structure, or the tetragonal one where the antipolar shift vanishes.", "barrier_meV_per_formula_unit": {"r²SCAN+rVV10": 47.9, "r²SCAN": 41.1, "PBEsol": 51.2, "LDA": 50.2, "HSE06": 45.6}, "polarisation_uC_per_cm2": {"r²SCAN+rVV10": 42.4, "r²SCAN": 38.8, "PBEsol": 44.4, "LDA": 46.5}, "steepest_slope_as_a_field_there_and_back_MV_per_cm": {"r²SCAN+rVV10": [8.7, 6.8], "r²SCAN": [8.7, 4.9], "PBEsol": [10.0, 7.9], "LDA": [8.7, 8.9]}, "reversed_state's_energy_meV_per_formula_unit": {"r²SCAN+rVV10": 26.1, "r²SCAN": 27.6, "PBEsol": 21.6, "LDA": 17.4}, "antipolar_shift_near_halfway_A": {"r²SCAN+rVV10": 0.15, "r²SCAN": 0.17, "PBEsol": 0.16, "LDA": 0.09}, "r²SCAN+rVV10": {"anions'_mean_travel_against_the_cations_A": 0.46, "effective_charge_of_an_anion_over_that_travel_e": -1.95, "images": {"charge_switched_uC_per_cm2": [0.0, 3.9, 7.7, 12.1, 17.0, 23.3, 33.4, 45.4, 57.2, 58.4, 68.5, 77.1, 84.8], "energy_meV_per_formula_unit": [0.0, 3.3, 9.9, 18.0, 26.4, 34.6, 38.9, 43.0, 48.0, 48.0, 43.0, 31.2, 26.1], "largest_force_left_eV_per_A": 0.07}}, "top": {"r²SCAN+rVV10": {"a_b_c_A": [5.355, 5.032, 5.062], "volume_per_cation_site_A3": 34.1, "by_element": {"V": {"coordination": 4.5, "bond_A": 1.808, "bader_charge_e": 2.36}, "Zr": {"coordination": 5.9, "bond_A": 2.112, "bader_charge_e": 2.69}, "O": {"coordination": 2.7, "bond_A": 2.049, "bader_charge_e": -1.28}}, "mean_anion_shifts_from_fluorite_A": {"tetragonal_along_a": 0.399, "polar_along_c": -0.106, "antipolar_along_c": 0.215}}, "gap_eV": {"r²SCAN+rVV10": 1.95, "HSE06": 3.08}}}, "across the cation planes": {"motion": "The threefold oxygens go on through a plane of cations, by the Pbcm structure. That moves charge the opposite way to the other two routes.", "barrier_meV_per_formula_unit": {"r²SCAN+rVV10": 132.5, "r²SCAN": 152.3, "PBEsol": 130.0, "LDA": 112.4, "HSE06": 175.8}, "polarisation_uC_per_cm2": {"r²SCAN+rVV10": 79.9, "r²SCAN": 81.6, "PBEsol": 79.6, "LDA": 77.5}, "steepest_slope_as_a_field_there_and_back_MV_per_cm": {"r²SCAN+rVV10": [19.8, 27.2], "r²SCAN": [21.4, 27.9], "PBEsol": [18.9, 27.0], "LDA": [18.0, 30.8]}, "reversed_state's_energy_meV_per_formula_unit": {"r²SCAN+rVV10": 7.8, "r²SCAN": 8.5, "PBEsol": 7.9, "LDA": 8.3}, "r²SCAN+rVV10": {"anions'_mean_travel_against_the_cations_A": 0.832, "effective_charge_of_an_anion_over_that_travel_e": -2.03, "images": {"charge_switched_uC_per_cm2": [0.0, 4.8, 15.5, 28.2, 44.1, 63.5, 86.7, 102.9, 118.7, 130.8, 137.3, 145.3, 151.5, 155.1, 159.9], "energy_meV_per_formula_unit": [0.0, 8.6, 42.5, 69.1, 91.4, 120.9, 132.6, 126.4, 103.1, 86.2, 79.9, 34.9, 20.8, 13.0, 7.8], "largest_force_left_eV_per_A": 0.07}}, "top": {"r²SCAN+rVV10": {"a_b_c_A": [5.257, 4.901, 5.054], "volume_per_cation_site_A3": 32.55, "by_element": {"V": {"coordination": 4.5, "bond_A": 1.838, "bader_charge_e": 2.32}, "Zr": {"coordination": 6.3, "bond_A": 2.131, "bader_charge_e": 2.67}, "O": {"coordination": 2.9, "bond_A": 2.067, "bader_charge_e": -1.27}}, "mean_anion_shifts_from_fluorite_A": {"tetragonal_along_a": 0.367, "polar_along_c": 0.652, "antipolar_along_c": 0.652}}, "gap_eV": {"r²SCAN+rVV10": 1.92, "HSE06": 3.01}}}}, "easiest_uniform_route": {"r²SCAN+rVV10": "with the layers changing roles", "r²SCAN": "with the layers changing roles", "PBEsol": "with the layers changing roles", "LDA": "with the layers changing roles", "HSE06": "with the layers changing roles"}, "lowest_free_path_found": {"search": "PET-MAD relaxed 14 paths, towards 3 reversed states. The one that was kept, by its r²SCAN+rVV10 top, began as the route with the layers changing roles, taken as a moving front. It has 5 high summits in PET-MAD, of which r²SCAN+rVV10 refined 2.", "barrier_meV_per_formula_unit": {"r²SCAN+rVV10": 27.4, "r²SCAN": 27.1, "PBEsol": 29.6, "LDA": 26.9, "HSE06": 29.7}, "r²SCAN+rVV10": {"barrier_eV_per_cell": 0.88, "barrier_over_the_lowest_uniform_one": 0.57, "rows_of_oxygen_at_the_top": {"under a fifth of the way": 0, "on their way": 11, "over four fifths of the way": 5}}, "top": {"r²SCAN+rVV10": {"a_b_c_A": [5.323, 5.019, 5.07], "volume_per_cation_site_A3": 33.86, "by_element": {"V": {"coordination": 4.4, "bond_A": 1.803, "bader_charge_e": 2.36}, "Zr": {"coordination": 6.1, "bond_A": 2.12, "bader_charge_e": 2.69}, "O": {"coordination": 2.8, "bond_A": 2.053, "bader_charge_e": -1.28}}, "mean_anion_shifts_from_fluorite_A": {"tetragonal_along_a": 0.395, "polar_along_c": -0.157, "antipolar_along_c": 0.21}}, "gap_eV": {"r²SCAN+rVV10": 2.04, "HSE06": 3.17}}}, "changes": {"from": "ZrO2, stress-free", "the barrier to uniform reversal by the tetragonal structure, in meV per formula unit": {"r²SCAN+rVV10": 28.1, "r²SCAN": 30.5, "PBEsol": 31.5, "LDA": 37.5, "HSE06": 37.1, "methods_agree_on_the_sign": "yes"}, "the barrier to uniform reversal with the layers changing roles, in meV per formula unit": "Not compared, as the two cases' bands pass by different structures halfway.", "the barrier to uniform reversal across the cation planes, in meV per formula unit": {"r²SCAN+rVV10": 3.4, "r²SCAN": 9.9, "PBEsol": -4.8, "LDA": -18.3, "HSE06": 12.0, "methods_agree_on_the_sign": "no"}, "the barrier on the lowest free path found, in meV per formula unit": {"r²SCAN+rVV10": -14.8, "r²SCAN": -13.7, "PBEsol": -12.0, "LDA": -11.4, "HSE06": -11.2, "methods_agree_on_the_sign": "yes", "note": "The two paths lead to different reversed states, by different routes, which the methods can rank differently. The two paths differ in kind, as only one has its rows in step at its top."}, "the polarisation that reverses by the tetragonal structure, in μC/cm²": {"r²SCAN+rVV10": -15.4, "r²SCAN": -17.0, "PBEsol": -14.5, "LDA": -12.0, "methods_agree_on_the_sign": "yes"}, "the polarisation that reverses across the cation planes, in μC/cm²": {"r²SCAN+rVV10": 13.4, "r²SCAN": 13.8, "PBEsol": 13.4, "LDA": 11.4, "methods_agree_on_the_sign": "yes"}}, "r²SCAN+rVV10_structure_at_the_top_with_the_layers_changing_roles": {"cell_A": [[10.71, 0.0, 0.0], [0.0, 10.065, 0.0], [0.0, 0.0, 10.124]], "fractional_positions": {"V": "0.0326 0.0095 0.0035; 0.2268 0.5032 0.2705; 0.5308 0.4964 0.5125; 0.4725 0.7643 0.7830", "Zr": "0.0180 0.9905 0.5338; 0.9724 0.2410 0.2603; 0.9900 0.2577 0.7641; 0.0113 0.4901 0.0294; 0.0089 0.5027 0.5142; 0.9754 0.7655 0.2702; 0.0009 0.7681 0.7935; 0.2268 0.9970 0.2672; 0.2745 0.2550 0.0249; 0.2556 0.2472 0.5207; 0.2345 0.4852 0.7701; 0.2591 0.7419 0.0078; 0.2494 0.7569 0.5260; 0.5136 0.0293 0.0123; 0.5064 0.9698 0.5379; 0.4959 0.2560 0.2892; 0.4745 0.2455 0.7581; 0.5203 0.5069 0.0108; 0.4774 0.7544 0.2622; 0.7209 0.9891 0.2809; 0.7538 0.0084 0.7739; 0.7467 0.2593 0.0070; 0.7554 0.2480 0.5230; 0.7409 0.4980 0.2664; 0.7572 0.5106 0.7589; 0.7535 0.7642 0.0194; 0.7688 0.7567 0.5313", "O": "0.1768 0.0984 0.0905; 0.0735 0.1081 0.3536; 0.1479 0.1162 0.6015; 0.0679 0.0994 0.8668; 0.0957 0.3608 0.1553; 0.1715 0.3951 0.3972; 0.0977 0.3725 0.6437; 0.1472 0.3527 0.8985; 0.1704 0.6027 0.1271; 0.0734 0.6139 0.3612; 0.1791 0.5968 0.6105; 0.0977 0.6101 0.8811; 0.0706 0.8987 0.1635; 0.1397 0.8686 0.4042; 0.1085 0.8481 0.6492; 0.1361 0.8638 0.9277; 0.4201 0.1552 0.1332; 0.3218 0.1541 0.3574; 0.4113 0.1271 0.6118; 0.3663 0.1357 0.8933; 0.3330 0.4022 0.1794; 0.4279 0.3805 0.4351; 0.3362 0.3566 0.6664; 0.3957 0.3948 0.9035; 0.4204 0.6477 0.0999; 0.3124 0.6243 0.3480; 0.4376 0.5979 0.5942; 0.3391 0.6525 0.8364; 0.3258 0.8663 0.1545; 0.3857 0.8747 0.4034; 0.3740 0.8435 0.6556; 0.4312 0.8629 0.9106; 0.6675 0.1207 0.1285; 0.5708 0.0983 0.3819; 0.6583 0.0970 0.6233; 0.6032 0.1528 0.8825; 0.5909 0.3749 0.1428; 0.6594 0.3602 0.3860; 0.5982 0.3661 0.6361; 0.6604 0.4077 0.8982; 0.6623 0.6214 0.1234; 0.5669 0.5922 0.3646; 0.6797 0.5921 0.5942; 0.5812 0.6490 0.8558; 0.5760 0.8861 0.1564; 0.6354 0.8516 0.4107; 0.6028 0.8455 0.6758; 0.6676 0.9131 0.9204; 0.9302 0.1192 0.0932; 0.8190 0.1436 0.3586; 0.9048 0.1358 0.6184; 0.8328 0.1662 0.8571; 0.8456 0.3751 0.1418; 0.9054 0.3783 0.3949; 0.8523 0.3783 0.6443; 0.9052 0.4012 0.8880; 0.9147 0.6376 0.1187; 0.8278 0.6402 0.3756; 0.9218 0.6376 0.6330; 0.8338 0.6650 0.8646; 0.8236 0.8663 0.1675; 0.8855 0.8888 0.4071; 0.8649 0.8839 0.6612; 0.9095 0.9068 0.9178"}}, "run_times": ["tighter r²SCAN+rVV10 relaxations of the phases in our DFT code, 12 runs (95 atoms): 54 to 225 s each on 8 vCPUs (AMD EPYC, Intel Xeon).", "one route's r²SCAN+rVV10 relaxations and elastic bands in our DFT code, with starts and steps from PET-MAD, 4 runs (95 atoms): 1,406 to 3,814 s each on 8 vCPUs (AMD EPYC).", "a search for paths with PET-MAD, and its r²SCAN+rVV10 saddles in our DFT code, 2 runs (95 atoms): 1,992 to 2,670 s each on 16 vCPUs (AMD EPYC).", "r²SCAN+rVV10 single points in our DFT code, with a search for lower electronic states and Bader charges (95 atoms): 1,458 s on 16 vCPUs (AMD EPYC).", "the phases, bands and saddle relaxed again in r²SCAN, in our DFT code, with steps from PET-MAD (95 atoms): 3,210 s on 8 vCPUs (Intel Xeon).", "tighter r²SCAN relaxations of the phases in our DFT code (95 atoms): 204 s on 8 vCPUs (AMD EPYC).", "r²SCAN single points in our DFT code, with a search for lower electronic states (95 atoms): 367 s on 16 vCPUs (AMD EPYC).", "the phases, bands and saddle relaxed again in PBEsol, in our DFT code, with steps from PET-MAD (95 atoms): 2,220 s on 8 vCPUs (AMD EPYC).", "tighter PBEsol relaxations of the phases in our DFT code (95 atoms): 141 s on 8 vCPUs (AMD EPYC).", "PBEsol single points in our DFT code, with a search for lower electronic states (95 atoms): 143 s on 16 vCPUs (AMD EPYC).", "the phases, bands and saddle relaxed again in LDA, in our DFT code, with steps from PET-MAD (95 atoms): 2,926 s on 8 vCPUs (AMD EPYC).", "tighter LDA relaxations of the phases in our DFT code (95 atoms): 141 s on 8 vCPUs (Intel Xeon).", "LDA single points in our DFT code, with a search for lower electronic states (95 atoms): 51 s on 16 vCPUs (AMD EPYC).", "HSE06 single points in our DFT code, with a search for lower electronic states (95 atoms): 51 s on one H200.", "r²SCAN+rVV10 single points in our DFT code, with a search for lower electronic states and Berry phases (95 atoms): 1,400 s on 16 vCPUs (AMD EPYC).", "r²SCAN single points in our DFT code, with a search for lower electronic states and Berry phases (95 atoms): 1,803 s on 16 vCPUs (AMD EPYC).", "PBEsol single points in our DFT code, with a search for lower electronic states and Berry phases (95 atoms): 486 s on 16 vCPUs (AMD EPYC).", "LDA single points in our DFT code, with a search for lower electronic states and Berry phases (95 atoms): 363 s on 16 vCPUs (Intel Xeon).", "r²SCAN+rVV10 single points in our DFT code, with a search for lower electronic states, 2 runs (95 atoms): 103 to 210 s each on 16 vCPUs (AMD EPYC, Intel Xeon)."]}